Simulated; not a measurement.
{"formula": "CsFeInF6", "space_group": "C2", "property": "Bader charges", "method": {"name": "r²SCAN+U (U = 2.5 eV on Fe), with Bader's analysis of the density", "program": "our DFT code", "known_error": "In our tests on over 100 crystals, our DFT code's and VASP's mean charges of an element differed by 0.01 e in the median, and by about 0.3 e at most, in perchlorates, where our DFT code's match a calculation with all the electrons."}, "notes": ["A Bader charge is not an oxidation state: in a salt it's usually smaller, and in an alloy it also counts how the atoms share the space.", "Our own script averages the atoms' charges, and gives any maximum of the density on a bond between two like atoms of a non-metal or metalloid to those atoms.", "The remaining notes are on the crystal's structure and ground state.", "The crystal's structure is within 0.1 Å of space group P312.", "In our tests on five chlorides and bromides, the gap in r²SCAN with a U was up to 1.5 eV too narrow. We have tested no fluoride, whose gap may be several eV too narrow.", "r²SCAN+U can choose the wrong magnetic order, or give one to a crystal that really has none.", "With a U, an order of the d orbitals can distort a crystal far more than it really does."], "caution": "The crystal's structure or ground state is in some doubt; see the notes after the results.", "structure": {"cell": {"a": 5.612, "b": 9.834, "c": 6.42, "beta": 90.04}, "sites": [["Cs", "2a", 0, 0, 0], ["Fe", "2b", 0, 0.3337, 0.5], ["In", "2b", 0, 0.6665, 0.5], ["F", "4c", 0.1105, 0.4989, 0.3238], ["F", "4c", 0.1872, 0.1909, 0.327], ["F", "4c", 0.19, 0.8031, 0.3175]], "relaxed_in": "r²SCAN+U (U = 2.5 eV on Fe)", "starting_structure": "a calculated one from the Alexandria database"}, "values": {"mean_charges_e": {"Cs": 0.95, "Fe": 1.6, "In": 2.18, "F": -0.79}, "mean_basin_volumes_Å3": {"Cs": 37.6, "Fe": 10.0, "In": 11.5, "F": 16.9}}, "ground_state": {"method": "r²SCAN+U", "program": "our DFT code", "energy_above_hull_meV_per_atom": 28, "magnetic_order": "ferromagnetic", "kind_of_order_is_decided_in_this_method": false}, "notes_on_the_results": {"notes": ["The basins leave out 9% of the cell, where the density is under 0.001 electrons per bohr³.", "The remaining notes are on the crystal's structure and ground state.", "The crystal's relaxation began in space group P312 with 9 atoms in the primitive cell, and didn't keep that symmetry.", "The magnetic order is undecided, since the lowest states are too close to rank with confidence.", "The gap depends on the order: in r²SCAN+U and on the same k-points, another state, with opposed spins and no net moment, has a gap that is 0.07 eV wider."]}, "run_times": {"this_property": ["Our DFT code, r²SCAN+U single point with Bader charges (9 atoms, 240 k-points, spin-polarised): 43 s on 16 vCPUs (Intel Xeon)."]}}